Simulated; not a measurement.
{"formula": "WB2", "space_group": "P6_3/mmc", "property": "pair of antisites", "of": {"defect": "B and W on each other's sites", "ends_as": "another defect, in which an exchanged atom lies far from the site that it was given", "charge": 0}, "method": {"name": "r²SCAN supercell, relaxed in a fixed cell", "program": "dft", "known_error": "It wasn't checked against measurement; in seven tests a larger cell changed it by up to 0.34 eV, and may change it by more where the two atoms aren't neighbours or leave their sites."}, "notes": ["Two nearby atoms of unlike elements, from among B and W, were exchanged in a supercell of 108 atoms that repeats every 9.0 Å, and all atoms were relaxed in the fixed cell.", "An element's sites are numbered in the order in which the structure lists them.", "The values leave out spin–orbit coupling.", "The remaining notes are on the crystal's structure and ground state.", "A real form can lie above another if it is made at high pressure or temperature. DFT can also misrank two forms, as r²SCAN puts rutile above anatase, and hcp Co above bcc."], "caution": "Some of these results are doubtful; see the notes after them.", "structure": {"cell": {"a": 3.01, "c": 13.971}, "sites": [["W", "4f", "1/3", "2/3", 0.6354], ["B", "2b", 0, 0, 0.25], ["B", "2c", "1/3", "2/3", 0.25], ["B", "4f", "1/3", "2/3", 0.0232]], "relaxed_in": "r²SCAN", "starting_structure": "a measured one from the Crystallography Open Database"}, "values": {"energy_to_exchange_two_nearby_atoms_eV": 5.62}, "ground_state": {"method": "r²SCAN", "program": "dft", "energy_above_hull_meV_per_atom": 34, "magnetic_order": "none"}, "notes_on_the_results": {"notes": ["The cheapest pair that stays exchanged is B3–W (2.34 Å), whose exchange takes 5.62 eV.", "The exchanged B ends 1.2 Å from the site that it was given, so the energy is that of what the swap turns into, and not of a plain pair of antisites. The distances that shorten by 0.4 Å or more, to under 3.6 Å, are 2 B–W from 3.01 to 2.33 Å, 1 B–W from 3.17 to 2.53 Å, 2 W–W from 3.81 to 3.39 Å, 2 B–B from 2.34 to 1.76 Å, 1 B–B from 2.22 to 1.78 Å, 2 B–W from 3.61 to 2.90 Å and 5 more, which may include new bonds. Besides, 1 B and 1 W move by 0.8 to 1.2 Å.", "The final run's finer k-points raised the swap's energy by 0.10 eV, which is included. A learned potential (PET-OMat) gave DFT its first guesses, and found no other low minimum by pushing the atoms around this pair, leaving aside any in which it goes back. Also relaxed: B1–W (3.83 Å), 2.04 eV higher; B2–W (3.83 Å), 2.81 eV higher. Part of that comparison is only on the relaxation's coarser k-points. B1–W (2.36 Å) and B2–W (2.36 Å) don't count, since on relaxing one of the two atoms goes back to its own site. A further pair was relaxed only with that potential, which puts B3–W (2.22 Å) higher, though it can misrank them.", "The remaining notes are on the crystal's structure and ground state.", "The crystal lies 34 meV per atom above another structure of this formula, one from our own calculations in space group P6_3/mmc too but with its atoms arranged differently."]}, "run_times": {"this_property": ["The learned potential PET-OMat, relaxations of a supercell with an antisite pair, 2 runs (108 atoms): 60 s (4 defect positions) and 63 s (2 defect positions) on 16 vCPUs (AMD EPYC).", "r²SCAN relaxation in a fixed cell, 7 runs (108 atoms, 18 k-points): from 73 s (5 steps) to 4.2 min (23 steps) on 16 vCPUs (AMD EPYC), summing to 14 min.", "r²SCAN single point, 13 runs: from 9 s (12 atoms, 2,205 k-points) to 8.2 min (108 atoms, 245 k-points) on 16 vCPUs (AMD EPYC), summing to 31 min.", "r²SCAN single point (12 atoms, 162 k-points): 5 s on 4 vCPUs (AMD EPYC).", "Together these used 13 vCPU-hours.", "Its runs, timed or not, include those on the perfect crystal."]}}